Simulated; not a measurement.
{"formula": "Zr11VO24", "space_group": "Pmm2", "property": "electronic permittivity and Born charges", "method": {"name": "HSE06 perturbation theory, with the ions held, on the structure from r²SCAN+U (U = 1 eV on V), in its magnetic order", "program": "dft", "known_error": "In our tests of HSE06 on 15 magnetic insulators, beside four in which it gave no value or didn't finish, the electronic permittivity was typically 6% from the measured one, and no crystal's mean error was much over 10%, except in two compounds of Eu, whose values were 20 and 51% too high."}, "notes": ["The indices and the reflectance, at normal incidence, hold well below the gap and above the vibrations, and the polarisability is by Clausius and Mossotti's relation. A single permittivity is a mean over directions, and the single index and the reflectance follow from the mean electronic permittivity. The principal indices are listed lowest first, and the birefringence is their spread.", "Tensors have x along a and y in the plane of a and b, and a Born tensor is that of the atom at its site's listed position, with a row for each direction of the field. An element's sites are numbered in the structure's order.", "The structure's stability wasn't tested in HSE06.", "The remaining notes are on the crystal's structure and ground state.", "r²SCAN+U can choose the wrong magnetic order, or give one to a crystal that really has none.", "A U can give moments to a compound with one d electron that really has none, as it does the metal SrVO₃, and VO₂, whose ions really pair."], "caution": "Some of these results are doubtful; see the notes after them.", "values": {"electronic_permittivity": 4.85, "refractive_index": 2.2, "principal_refractive_indices": [2.125, 2.238, 2.241], "birefringence": 0.115, "reflectance_below_the_gap": 0.141, "electronic_polarisability_Å3_per_formula_unit": 54.1, "electronic_permittivity_tensor": [[5.01, 0, 0], [0, 5.02, 0], [0, 0, 4.52]], "born_charges_e": [{"site": "Zr1", "mean": 5.54, "tensor": [[6.08, 0, 0], [0, 5.46, 0], [0, 0, 5.06]]}, {"site": "Zr2", "mean": 5.42, "tensor": [[5.71, 0, -0.1], [0, 5.73, 0], [-0.08, 0, 4.82]]}, {"site": "Zr3", "mean": 5.36, "tensor": [[5.56, 0, 0], [0, 5.68, -0.13], [0, -0.26, 4.85]]}, {"site": "Zr4", "mean": 5.44, "tensor": [[5.55, 0, 0], [0, 5.86, 0.17], [0, 0.41, 4.9]]}, {"site": "Zr5", "mean": 5.37, "tensor": [[5.54, 0.19, 0.33], [0.22, 5.62, 0.16], [0.05, 0.01, 4.96]]}, {"site": "V", "mean": 4.93, "tensor": [[5.53, 0, 0], [0, 5.0, 0], [0, 0, 4.24]]}, {"site": "O1", "mean": -2.74, "tensor": [[-2.09, 0, 0], [0, -3.66, 0], [0, 0, -2.46]]}, {"site": "O2", "mean": -2.72, "tensor": [[-3.59, 0, 0], [0, -2.14, 0], [0, 0, -2.43]]}, {"site": "O3", "mean": -2.73, "tensor": [[-2.04, 0, 0], [0, -3.74, 0], [0, 0, -2.4]]}, {"site": "O4", "mean": -2.71, "tensor": [[-3.69, 0, 0], [0, -2.04, 0], [0, 0, -2.39]]}, {"site": "O5", "mean": -2.7, "tensor": [[-1.94, 0, -0.74], [0, -3.82, 0], [-0.55, 0, -2.34]]}, {"site": "O6", "mean": -2.65, "tensor": [[-4.04, 0, -0.38], [0, -1.73, 0], [-0.31, 0, -2.18]]}, {"site": "O7", "mean": -2.69, "tensor": [[-3.48, 0, 0], [0, -2.07, 0.08], [0, 0.19, -2.53]]}, {"site": "O8", "mean": -2.68, "tensor": [[-2.11, 0, 0], [0, -3.44, 0.28], [0, 0.38, -2.48]]}, {"site": "O9", "mean": -2.56, "tensor": [[-1.77, 0, 0], [0, -3.45, -0.42], [0, -0.57, -2.48]]}, {"site": "O10", "mean": -2.68, "tensor": [[-3.54, 0, 0], [0, -2.05, -0.16], [0, -0.07, -2.46]]}, {"site": "O11", "mean": -2.68, "tensor": [[-3.5, 0.03, 0.1], [0.01, -2.12, -0.01], [0.06, 0.01, -2.42]]}, {"site": "O12", "mean": -2.71, "tensor": [[-2.06, -0.02, 0.22], [-0.02, -3.58, 0.03], [0.26, -0.01, -2.49]]}]}, "structure": {"cell": {"a": 7.225, "b": 10.686, "c": 5.226}, "sites": [["Zr", "1a", 0, 0, 0], ["Zr", "2f", 0.2555, 0.5, 0.4642], ["Zr", "2g", 0, 0.3344, 0.9618], ["Zr", "2h", 0.5, 0.3257, 0.9707], ["Zr", "4i", 0.2472, 0.1671, 0.4772], ["V", "1c", 0.5, 0, 0.9427], ["O", "1b", 0, 0.5, 0.1656], ["O", "1b", 0, 0.5, 0.6552], ["O", "1d", 0.5, 0.5, 0.1536], ["O", "1d", 0.5, 0.5, 0.6616], ["O", "2e", 0.2094, 0, 0.3048], ["O", "2e", 0.2686, 0, 0.8044], ["O", "2g", 0, 0.1573, 0.6864], ["O", "2g", 0, 0.1771, 0.1804], ["O", "2h", 0.5, 0.1447, 0.1534], ["O", "2h", 0.5, 0.1729, 0.6595], ["O", "4i", 0.2469, 0.333, 0.7689], ["O", "4i", 0.267, 0.3306, 0.2686]], "relaxed_in": "r²SCAN+U (U = 1 eV on V)", "starting_structure": "a calculated one from the Alexandria database"}, "ground_state": {"method": "r²SCAN+U", "program": "dft", "energy_above_hull_meV_per_atom": 41, "magnetic_order": "ferromagnetic", "kind_of_order_is_decided_in_this_method": false}, "notes_on_the_results": {"notes": ["Where the gap without exact exchange is narrow or closed, as it is here, HSE06's electronic permittivity can be far off.", "The remaining notes are on the crystal's structure and ground state.", "Another structure of this formula, one from the Materials Project in space group P1, lies 20 meV per atom below the crystal.", "The magnetic order is undecided, since the lowest states are too close to rank with confidence.", "The gap depends on the order: in r²SCAN+U and on the same k-points, another state, with opposed spins and no net moment, has a gap that is 0.10 eV wider."]}, "run_times": {"this_property": ["HSE06 single point (36 atoms, 24 k-points, spin-polarised): 11 min on 16 vCPUs (AMD EPYC).", "HSE06 DFPT permittivity and Born charges with their ground state (36 atoms, 24 k-points, further k-points of its own for the field's response, spin-polarised): 18 min on 32 vCPUs (Intel Xeon).", "Together these used 13 vCPU-hours."]}}